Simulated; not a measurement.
{"formula": "Ba4Mn3O10", "space_group": "Cmce", "property": "electric field gradients and quadrupole couplings", "method": {"name": "r²SCAN+U (U = 1.7 eV on Mn)", "program": "dft", "known_error": "In our tests on 74 crystals, none a known magnet or with a U, 83 quadrupole couplings lay typically 10% from the measured ones, but small ones can be far off, and in four salts with nearly degenerate d orbitals Fe's Mössbauer splittings were mostly 1.6 to 3 times too large."}, "notes": ["The gradients are for atoms at rest. Vzz is the tensor's principal value of largest size. A coupling is the size of eQVzz/h, for the isotope's tabulated quadrupole moment Q (Stone, IAEA, INDC(NDS)-0833, 2021). A site's number counts its element's sites in the structure's order.", "The gradients are those of the magnetic state, whose order, uneven filling of the orbitals or slight distortion can give a site a gradient or an asymmetry that the structure's symmetry forbids. Where it makes a site's atoms differ, the largest is given. An NQR line leaves out the hyperfine field of that order, which would split it.", "The remaining notes are on the crystal's structure and ground state.", "In our tests on oxides, the gap in r²SCAN with a U missed measured ones by 0.5 eV on average, and was about as often too wide as too narrow.", "r²SCAN+U can choose the wrong magnetic order, or give one to a crystal that really has none."], "caution": "Some of these results are doubtful; see the notes after them.", "values": {"sites": {"Ba1": {"Vzz_1e21_V_per_m2": 7.03, "asymmetry": 0.67, "isotope": "137Ba", "quadrupole_coupling_size_MHz": 40.1, "highest_NQR_line_MHz": 21.5}, "Ba2": {"Vzz_1e21_V_per_m2": 8.85, "asymmetry": 0.23, "isotope": "137Ba", "quadrupole_coupling_size_MHz": 50.5, "highest_NQR_line_MHz": 25.5}, "Mn1": {"Vzz_1e21_V_per_m2": -1.6, "asymmetry": 0.85, "Vzz_axis": "at 41° to its shortest bond (to O)", "isotope": "55Mn", "quadrupole_coupling_size_MHz": 12.8, "highest_NQR_line_MHz": 3.47}, "Mn2": {"Vzz_1e21_V_per_m2": -2.14, "asymmetry": 0.26, "Vzz_axis": "towards a neighbouring O", "isotope": "55Mn", "quadrupole_coupling_size_MHz": 17.1, "highest_NQR_line_MHz": 5.06}, "O1": {"Vzz_1e21_V_per_m2": 10.1, "asymmetry": 0.15, "isotope": "17O", "quadrupole_coupling_size_MHz": 6.26, "highest_NQR_line_MHz": 1.87}, "O2": {"Vzz_1e21_V_per_m2": -6.02, "asymmetry": 0.53, "isotope": "17O", "quadrupole_coupling_size_MHz": 3.72, "highest_NQR_line_MHz": 1.06}, "O3": {"Vzz_1e21_V_per_m2": 7.79, "asymmetry": 0.06, "isotope": "17O", "quadrupole_coupling_size_MHz": 4.82, "highest_NQR_line_MHz": 1.44}, "O4": {"Vzz_1e21_V_per_m2": -7.49, "asymmetry": 0.18, "isotope": "17O", "quadrupole_coupling_size_MHz": 4.63, "highest_NQR_line_MHz": 1.38}}}, "structure": {"cell": {"a": 5.692, "b": 13.131, "c": 12.782}, "sites": [["Ba", "8f", 0, 0.0385, 0.3587], ["Ba", "8f", 0, 0.2442, 0.111], ["Mn", "4a", 0, 0, 0], ["Mn", "8f", 0, 0.1239, 0.8472], ["O", "8e", 0.25, 0.383, 0.25], ["O", "8f", 0, 0.0331, 0.1447], ["O", "8f", 0, 0.2384, 0.3535], ["O", "16g", 0.2193, 0.1027, 0.9619]], "relaxed_in": "r²SCAN+U (U = 1.7 eV on Mn)", "starting_structure": "a calculated one from the Materials Project"}, "ground_state": {"method": "r²SCAN+U", "program": "dft", "energy_above_hull_meV_per_atom": 0, "magnetic_order": "antiferromagnetic"}, "notes_on_the_results": {"notes": ["By Löwdin's projections, Mn1's d orbitals hold 5.04 electrons, and dxy + dx²−y² − (dxz + dyz)/2 − dz² is 0.00, with z along the axis of Vzz; Mn2's d orbitals hold 5.02 electrons, and dxy + dx²−y² − (dxz + dyz)/2 − dz² is −0.08, with z along the axis of Vzz. These counts move charge from anions to cations, so they compare only between sites with like neighbours, and to about 0.03 electron. A positive imbalance makes Vzz more positive, but uneven p orbitals, which aren't counted, often outweigh it.", "Where the asymmetry is near 1, Vzz's sign and axis say little.", "The remaining notes are on the crystal's structure and ground state.", "In rougher runs, whose k-points may differ, another magnetic order has nearly the lowest one's energy, and a gap in r²SCAN+U that is about 0.3 eV narrower."]}, "run_times": {"this_property": ["r²SCAN+U single point with electric field gradients (34 atoms, 80 k-points, spin-polarised): 45 s on 16 vCPUs (AMD EPYC).", "r²SCAN+U single point (34 atoms, 80 k-points, spin-polarised): 46 s on 16 vCPUs (AMD EPYC).", "Together these used 24 vCPU-minutes."]}}